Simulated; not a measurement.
{"formula": "Ba2Sr2Ga3", "space_group": "C2/m", "property": "Bader charges", "method": {"name": "r²SCAN, with Bader's analysis of the density", "program": "our DFT code", "known_error": "In our tests on over 100 crystals, our DFT code's and VASP's mean charges of an element differed by 0.01 e in the median, and by about 0.3 e at most, in perchlorates, where our DFT code's match a calculation with all the electrons."}, "notes": ["Sites are numbered by element in the order of the structure's list, and are given only where an element's atoms differ by 0.05 e or more.", "A Bader charge is not an oxidation state: in a salt it's usually smaller, and in an alloy it also counts how the atoms share the space.", "Our own script averages the atoms' charges, and gives any maximum of the density on a bond between two like atoms of a non-metal or metalloid to those atoms.", "Electrons between the atoms, as in an electride, count as an atom's unless the density has a maximum there."], "values": {"mean_charges_e": {"Ba": 0.99, "Sr": 1.19, "Ga": -1.46}, "charges_of_unlike_sites_e": {"Ga1": -1.76, "Ga2": -1.3}, "mean_basin_volumes_Å3": {"Ba": 35.9, "Sr": 26.8, "Ga": 43.7}}, "structure": {"cell": {"a": 15.562, "b": 4.106, "c": 8.685, "beta": 112.43}, "sites": [["Ba", "4i", 0.3251, 0, 0.7264], ["Sr", "4i", 0.4154, 0, 0.2203], ["Ga", "2a", 0, 0, 0], ["Ga", "4i", 0.0776, 0, 0.4757]], "relaxed_in": "r²SCAN", "starting_structure": "a calculated one from the Alexandria database"}, "ground_state": {"method": "r²SCAN", "program": "our DFT code", "energy_above_hull_meV_per_atom": 96, "magnetic_order": "none"}, "run_times": {"this_property": ["Our DFT code, r²SCAN single point with Bader charges (7 atoms, 441 k-points): 8 s on 16 vCPUs (AMD EPYC)."]}}